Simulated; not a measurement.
{"formula": "Rb4H4Te2O10·10H2O", "space_group": "P-1", "property": "Seebeck coefficient against doping and temperature", "of": {"carriers": "electrons"}, "method": {"name": "Boltzmann equation at a constant relaxation time, on HSE06's bands with spin–orbit coupling, as our own script fitted them to its levels and r²SCAN's", "program": "The DFT code and BoltzTraP2 26.3.1", "known_error": "In our only tests with gaps over 1 eV in r²SCAN, on three oxides and TiCoSb, whose gaps reach 2.2 eV, it fell short of all 14 measured coefficients, typically by a third. Our checks add no k-points between the lines that a note describes, so a value can occasionally be off by several times what they show, above all where many bands cross near an edge, as in a supercell."}, "notes": ["Each mass is that of one parabolic band with as many electrons and the same conductivity or Seebeck coefficient.", "The values without an axis are for grains of all orientations side by side. In so low a symmetry the axes are the conductivity's principal ones, which are found anew at each doping and temperature.", "While one sign of carrier conducts, the coefficient depends on how the relaxation time changes with energy, and not on its length. The second set of values has scattering in proportion to the density of states, which in doped crystals missed measurements by more, nearly always falling short, and sometimes had the wrong sign.", "The highest power factor is sought among the dopings of 10¹⁷ to 10²¹ per cm³ that give the coefficient the carriers' own sign, and leave the Fermi level within 0.5 eV of the gap.", "Doping only moves the Fermi level in the static crystal's bands, which is crude at 10²¹ per cm³. Phonon drag and polarons are left out, and whether the crystal can be so doped or so heated isn't calculated.", "The remaining notes are on the crystal's structure and ground state.", "The gap in r²SCAN is typically 20 to 30% too narrow, by our tests."], "values": {"net_doping_per_cm3": [1e+18, 1e+19, 1e+20, 1e+21], "seebeck_coefficient_microvolt_per_K": {"300 K": [-460, -266, -103, -21], "600 K": [-554, -358, -173, -41], "900 K": [-608, -410, -219, -56]}, "seebeck_coefficient_with_scattering_by_density_of_states_microvolt_per_K": {"300 K": [-409, -216, -60, -9], "600 K": [-494, -297, -114, -24], "900 K": [-546, -348, -159, -36]}, "seebeck_coefficient_by_axis_microvolt_per_K": {"best conducting": {"300 K": [-465, -271, -110, -39], "600 K": [-570, -374, -192, -64], "900 K": [-632, -435, -244, -79]}, "second": {"300 K": [-456, -262, -95, 16], "600 K": [-538, -342, -159, 13], "900 K": [-585, -387, -193, 3]}, "third": {"300 K": [-458, -264, -98, 28], "600 K": [-542, -344, -150, 28], "900 K": [-576, -378, -182, 17]}}, "conductivity_over_relaxation_time_1e18_per_ohm_m_s": {"300 K": [0.035, 0.34, 3.1, 16], "600 K": [0.03, 0.3, 2.8, 15], "900 K": [0.025, 0.25, 2.3, 14]}, "conductivity_over_relaxation_time_by_axis_1e18_per_ohm_m_s": {"best conducting": {"300 K": [0.046, 0.46, 4.4, 35], "600 K": [0.043, 0.43, 4.1, 33], "900 K": [0.04, 0.39, 3.8, 32]}, "second": {"300 K": [0.029, 0.29, 2.6, 8.5], "600 K": [0.024, 0.23, 2.1, 7.4], "900 K": [0.018, 0.18, 1.6, 6.4]}, "third": {"300 K": [0.028, 0.28, 2.5, 6.0], "600 K": [0.023, 0.23, 2.0, 5.5], "900 K": [0.018, 0.17, 1.5, 4.9]}}, "fermi_level_above_the_conduction_band_bottom_eV": {"300 K": [-0.07, -0.01, 0.09, 0.32], "600 K": [-0.21, -0.09, 0.06, 0.31], "900 K": [-0.37, -0.19, 0.01, 0.31]}, "conductivity_mass_in_electron_masses": {"300 K": [0.81, 0.82, 0.9, 1.7], "600 K": [0.94, 0.95, 1.0, 1.8], "900 K": [1.1, 1.1, 1.2, 2.0]}, "seebeck_mass_in_electron_masses": {"300 K": [0.77, 0.78, 0.8, 0.7], "600 K": [0.8, 0.8, 0.82, 0.68], "900 K": [0.81, 0.81, 0.81, 0.63]}, "highest_power_factor_over_relaxation_time_1e10_W_per_m_K2_s": {"300 K": 3.5, "600 K": 8.4, "900 K": 12}, "doping_at_that_power_factor_per_cm3": {"300 K": 5e+19, "600 K": 1e+20, "900 K": 2e+20}, "seebeck_coefficient_at_that_power_factor_microvolt_per_K": {"300 K": -140, "600 K": -154, "900 K": -169}, "gap_of_these_bands_eV": 5.2}, "structure": {"cell": {"a": 7.071, "b": 8.3, "c": 9.348, "alpha": 101.89, "beta": 98.27, "gamma": 94.76}, "sites": [["Rb", "2i", 0.0564, 0.0434, 0.2056], ["Rb", "2i", 0.4406, 0.6328, 0.7095], ["H", "2i", 0.0047, 0.5579, 0.1834], ["H", "2i", 0.086, 0.8568, 0.5012], ["H", "2i", 0.0974, 0.4525, 0.3734], ["H", "2i", 0.1079, 0.3553, 0.696], ["H", "2i", 0.1781, 0.3326, 0.4739], ["H", "2i", 0.2089, 0.3654, 0.032], ["H", "2i", 0.2111, 0.6594, 0.0202], ["H", "2i", 0.2811, 0.2073, 0.9425], ["H", "2i", 0.3086, 0.642, 0.1752], ["H", "2i", 0.3329, 0.9345, 0.9133], ["H", "2i", 0.3612, 0.736, 0.41], ["H", "2i", 0.4103, 0.8862, 0.0624], ["Te", "2i", 0.368, 0.0718, 0.6105], ["O", "2i", 0.0797, 0.4648, 0.7473], ["O", "2i", 0.1486, 0.1772, 0.5803], ["O", "2i", 0.2091, 0.5877, 0.0903], ["O", "2i", 0.2142, 0.4113, 0.4147], ["O", "2i", 0.2176, 0.8497, 0.5513], ["O", "2i", 0.2157, 0.2474, 0.0266], ["O", "2i", 0.2983, 0.8649, 0.9816], ["O", "2i", 0.3812, 0.0749, 0.8107], ["O", "2i", 0.4048, 0.0526, 0.3997], ["O", "2i", 0.4578, 0.7175, 0.3448]], "relaxed_in": "r²SCAN", "starting_structure": "a calculated one from the Materials Project"}, "ground_state": {"method": "r²SCAN", "program": "dft", "energy_above_hull_meV_per_atom": 0, "magnetic_order": "none"}, "notes_on_the_results": {"notes": ["The bands are r²SCAN's, corrected by a fit to HSE06's own levels at 36 k-points. Near the edges the fit misses a point that is left out of it by about 3 meV, on average.", "The bands have a gap of 5.20 eV, against a gap of 4.05 eV in r²SCAN with spin–orbit coupling.", "Within 0.3 eV of their bottom, the conduction bands have minima at Γ (one valley).", "The sums count the calculated bands' states within 1.2 eV of the band edges, with BoltzTraP2's limit on the Fermi function's argument (fd._FD_XMAX) set to 60. For the second set, our script finds the mean squared velocity at each energy in bins of 0.005 meV, on up to eight randomly shifted k-meshes.", "BoltzTraP2 interpolated the bands from 708 k-points that symmetry leaves distinct, and misses further points near the edges by about 1 meV. The crystal's lattice planes lie up to 9.0 Å apart, so each k-point near a band edge was put on a line of 16 across the zone, at right angles to those planes. As a check, the sums were repeated with lines of half as many, and with a Fourier series that is smoother from one line to the next, each time with other random shifts. That changes the given tables of Seebeck coefficients and conductivities by 1% or less, with a coefficient's size taken as at least 86 μV/K and at most 500."]}, "run_times": {"this_property": ["r²SCAN+SOC single point with band energies, 6 runs (50 atoms, 24 k-points): from 27 s (bands at 4 k-points) to 2.2 min (bands at 51 k-points) on 16 vCPUs (Intel Xeon), summing to 7.5 min.", "Gaussian-process model of a hybrid's correction to the bands, 3 runs: 1 to 3 s each on 4 vCPUs (AMD EPYC), summing to 6 s.", "HSE06+SOC single point with band energies, 4 runs (50 atoms, 8 k-points, light settings): from 2.9 min to 4.3 min (both of those: bands at 9 k-points) on 32 vCPUs (Intel Xeon), summing to 14 min.", "r²SCAN+SOC single point with band energies, 8 runs (50 atoms, 24 k-points): from 99 s to 5.3 min (both of those: bands at 75 k-points) on 16 vCPUs (Intel Xeon), summing to 25 min.", "BoltzTraP2, band interpolation and Boltzmann transport, 3 runs (50 atoms, 22 bands): from 22 s (356 irreducible k-points) to 33 s (708 irreducible k-points) on 4 vCPUs, summing to 79 s.", "BoltzTraP2, band interpolation and search for valleys (50 atoms, 22 bands, 115 irreducible k-points): 3 s on 4 vCPUs (Intel Xeon).", "Together these used 16 vCPU-hours."]}}